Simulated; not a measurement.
{"material": "Cu(111) on B-ended NbB₂(0001) (aluminium diboride structure)", "family": "metal films on borides", "design": {"metal": "Cu(111)", "substrate": "NbB2(0001):B"}, "interface": "Cu(111) on B-ended NbB₂(0001) (aluminium diboride structure)", "metal_structure": "fcc", "model": "A clean film on a clean face, at 0 K. It is strained to a common cell with at least six of its atoms to a layer, and never to a smaller one or a multiple of that, even where the two lattices match, so it usually meets the face at many different sites. The work of adhesion is the work to part them, or twice the metal's surface energy if that is less. The contact angle follows from it by the Young–Dupré equation.", "method": "r²SCAN+rVV10 with PAW at 450 eV, in the DFT code. The learned potential PET-MAD searched for the face's reconstruction and the film's placing, and DFT relaxed the lowest that it found, with the ceramic's lower half held and the film's outer layers rigid. There is no dipole correction. Each material's crystal and surface energy, and an insulator's band edges, were calculated once beforehand, and aren't among this design's timed runs.", "check_against_measurements": {"summary": "The work of adhesion was compared with published wetting, mostly read at second hand (Samsonov 1973, Passerone 2006 and 2007, and others). Nearly all is of liquid drops, whose works were divided by 0.78, the median ratio of the liquids' measured tensions to the calculated surface energies. On 18 pairs, changes were 1.21 J/m² off, against 1.36 for predicting none. All 18 were calculated to wet fully, though 13 were measured at over 90°, perhaps on oxidised faces. Each value is then twice the metal's surface energy, whatever the substrate. With one disputed pair, Cu on TiB₂, the method is no better than predicting no change. The height is unchecked. Those pairs are all on TiB₂, ZrB₂ and HfB₂, so the other borides are unchecked, as are films of Sb, Bi and compounds.", "properties": {"work of adhesion": {"bar": "missed, with an error in a change of 1.21 J/m² where at most 0.45 was allowed, and 55% of signs right where 80% were needed", "least_change_taken_as_resolved": "1.3 J/m²"}}}, "work_of_adhesion_J_per_m2": 3.41, "work_to_part_J_per_m2": 3.41, "work_to_part_before_sides_relax_J_per_m2": 3.55, "work_to_part_by_PET_MAD_J_per_m2": 2.85, "contact_angle_degrees": 33, "metal_surface_energy_J_per_m2": 1.85, "ceramic_surface_energy_mean_of_both_faces_J_per_m2": 3.32, "first_layer_above_highest_ceramic_atom_angstrom": 1.82, "first_layer_to_nearest_ceramic_atom": {"Cu–B": {"least_angstrom": 2.06, "mean_angstrom": 2.13}, "Cu–Nb": {"least_angstrom": 3.28, "mean_angstrom": 3.79}}, "in_the_top_angstrom_of_a_cell_of_the_bare_face": "2 B", "area_angstrom2": 74.9, "film_principal_strains": [0.0243, 0.0243], "angle_as_laid_between_film_shortest_in_plane_bond_and_face_shortest_repeat_degrees": 13.9, "k_mesh": [3, 3, 1], "structure_relaxed_by_PET_MAD": {"cell_angstrom": [[9.299, 0.0, 0.0], [4.65, 8.053, 0.0], [0.0, 0.0, 27.236]], "elements": ["B", "B", "B", "B", "B", "B", "B", "B", "B", "B", "B", "B", "B", "B", "B", "B", "B", "B", "Nb", "Nb", "Nb", "Nb", "Nb", "Nb", "Nb", "Nb", "Nb", "B", "B", "B", "B", "B", "B", "B", "B", "B", "B", "B", "B", "B", "B", "B", "B", "B", "B", "Nb", "Nb", "Nb", "Nb", "Nb", "Nb", "Nb", "Nb", "Nb", "B", "B", "B", "B", "B", "B", "B", "B", "B", "B", "B", "B", "B", "B", "B", "B", "B", "B", "Nb", "Nb", "Nb", "Nb", "Nb", "Nb", "Nb", "Nb", "Nb", "Cu", "Cu", "Cu", "Cu", "Cu", "Cu", "Cu", "Cu", "Cu", "Cu", "Cu", "Cu", "Cu", "Cu", "Cu", "Cu", "Cu", "Cu", "Cu", "Cu", "Cu", "Cu", "Cu", "Cu", "Cu", "Cu", "Cu", "Cu", "Cu", "Cu", "Cu", "Cu", "Cu", "Cu", "Cu", "Cu", "Cu", "Cu", "Cu", "Cu", "Cu", "Cu", "Cu", "Cu", "Cu", "Cu", "Cu", "Cu", "Cu", "Cu", "Cu", "Cu"], "positions_angstrom": [[4.672, 6.26, 13.637], [1.563, 0.907, 13.736], [3.09, 3.575, 13.59], [7.734, 6.274, 13.761], [4.641, 0.854, 13.73], [6.168, 3.553, 13.69], [10.856, 6.267, 13.638], [7.785, 0.891, 13.708], [9.273, 3.619, 13.677], [6.199, 7.167, 13.603], [3.109, 1.797, 13.649], [4.618, 4.465, 13.742], [9.302, 7.138, 13.606], [6.199, 1.752, 13.706], [7.707, 4.479, 13.666], [12.427, 7.142, 13.728], [9.315, 1.831, 13.699], [10.849, 4.484, 13.749], [9.302, 0.005, 12.015], [10.846, 2.689, 12.009], [12.4, 5.371, 12.0], [3.1, 0.001, 12.0], [4.65, 2.68, 12.01], [6.196, 5.367, 12.006], [6.204, -0.002, 12.017], [7.746, 2.686, 12.033], [9.296, 5.37, 12.004], [4.648, 6.266, 10.338], [1.547, 0.896, 10.34], [3.099, 3.579, 10.336], [7.747, 6.263, 10.342], [4.652, 0.895, 10.34], [6.201, 3.578, 10.338], [10.847, 6.265, 10.337], [7.748, 0.898, 10.338], [9.295, 3.577, 10.337], [6.197, 7.158, 10.336], [3.098, 1.79, 10.338], [4.65, 4.472, 10.341], [9.3, 7.16, 10.336], [6.201, 1.79, 10.338], [7.748, 4.47, 10.337], [12.399, 7.161, 10.34], [9.295, 1.79, 10.338], [10.847, 4.474, 10.341], [0.0, 0.0, 8.665], [1.55, 2.684, 8.665], [3.1, 5.369, 8.665], [3.1, 0.0, 8.665], [4.65, 2.684, 8.665], [6.199, 5.369, 8.665], [6.199, 0.0, 8.665], [7.749, 2.684, 8.665], [9.299, 5.369, 8.665], [4.649, 6.264, 6.991], [1.549, 0.895, 6.991], [3.099, 3.579, 6.991], [7.749, 6.264, 6.991], [4.649, 0.895, 6.991], [6.199, 3.579, 6.991], [10.848, 6.264, 6.991], [7.749, 0.895, 6.991], [9.299, 3.579, 6.991], [6.2, 7.159, 6.991], [3.1, 1.79, 6.991], [4.65, 4.474, 6.991], [9.3, 7.159, 6.991], [6.2, 1.79, 6.991], [7.75, 4.474, 6.991], [12.4, 7.159, 6.991], [9.3, 1.79, 6.991], [10.85, 4.474, 6.991], [0.0, 0.0, 5.5], [1.55, 2.685, 5.5], [3.1, 5.369, 5.5], [3.1, 0.0, 5.5], [4.65, 2.685, 5.5], [6.2, 5.369, 5.5], [6.2, 0.0, 5.5], [7.749, 2.685, 5.5], [9.299, 5.369, 5.5], [13.357, 6.299, 15.638], [15.844, 6.928, 15.641], [9.05, 7.514, 15.634], [16.569, 9.408, 15.649], [11.601, 8.123, 15.555], [9.762, 9.954, 15.594], [12.62, 3.821, 15.634], [14.1, 8.822, 15.56], [12.242, 10.647, 15.368], [5.781, 4.414, 15.618], [14.76, 11.309, 15.59], [8.279, 5.077, 15.613], [10.841, 5.676, 15.65], [13.692, 4.859, 17.658], [6.878, 5.472, 17.656], [9.388, 6.074, 17.656], [7.62, 7.952, 17.667], [11.904, 6.717, 17.65], [10.134, 8.552, 17.643], [17.652, 10.425, 17.651], [14.408, 7.359, 17.645], [12.624, 9.205, 17.605], [10.846, 11.033, 17.621], [15.127, 9.823, 17.646], [8.663, 3.603, 17.617], [11.188, 4.224, 17.654], [4.75, 3.411, 19.68], [7.254, 4.03, 19.68], [9.758, 4.65, 19.68], [7.97, 6.508, 19.68], [12.261, 5.269, 19.68], [10.473, 7.128, 19.68], [8.685, 8.986, 19.68], [14.765, 5.888, 19.68], [12.977, 7.747, 19.68], [11.188, 9.605, 19.68], [15.48, 8.366, 19.68], [13.692, 10.225, 19.68], [16.196, 10.844, 19.68], [13.334, 6.302, 21.736], [15.838, 6.921, 21.736], [9.042, 7.54, 21.736], [16.553, 9.399, 21.736], [11.546, 8.16, 21.736], [9.758, 10.018, 21.736], [12.619, 3.824, 21.736], [14.05, 8.779, 21.736], [12.261, 10.638, 21.736], [5.824, 4.443, 21.736], [14.765, 11.257, 21.736], [8.327, 5.062, 21.736], [10.831, 5.682, 21.736]]}, "structure_relaxed_by_DFT": {"cell_angstrom": [[9.299, 0.0, 0.0], [4.65, 8.053, 0.0], [0.0, 0.0, 27.236]], "elements": ["B", "B", "B", "B", "B", "B", "B", "B", "B", "B", "B", "B", "B", "B", "B", "B", "B", "B", "Nb", "Nb", "Nb", "Nb", "Nb", "Nb", "Nb", "Nb", "Nb", "B", "B", "B", "B", "B", "B", "B", "B", "B", "B", "B", "B", "B", "B", "B", "B", "B", "B", "Nb", "Nb", "Nb", "Nb", "Nb", "Nb", "Nb", "Nb", "Nb", "B", "B", "B", "B", "B", "B", "B", "B", "B", "B", "B", "B", "B", "B", "B", "B", "B", "B", "Nb", "Nb", "Nb", "Nb", "Nb", "Nb", "Nb", "Nb", "Nb", "Cu", "Cu", "Cu", "Cu", "Cu", "Cu", "Cu", "Cu", "Cu", "Cu", "Cu", "Cu", "Cu", "Cu", "Cu", "Cu", "Cu", "Cu", "Cu", "Cu", "Cu", "Cu", "Cu", "Cu", "Cu", "Cu", "Cu", "Cu", "Cu", "Cu", "Cu", "Cu", "Cu", "Cu", "Cu", "Cu", "Cu", "Cu", "Cu", "Cu", "Cu", "Cu", "Cu", "Cu", "Cu", "Cu", "Cu", "Cu", "Cu", "Cu", "Cu", "Cu"], "positions_angstrom": [[4.659, 6.261, 13.6], [1.565, 0.901, 13.715], [3.093, 3.577, 13.563], [7.736, 6.276, 13.742], [4.638, 0.862, 13.704], [6.17, 3.57, 13.653], [10.849, 6.259, 13.605], [7.772, 0.883, 13.67], [9.288, 3.609, 13.636], [6.203, 7.159, 13.576], [3.097, 1.79, 13.614], [4.621, 4.465, 13.722], [9.297, 7.148, 13.573], [6.188, 1.76, 13.664], [7.722, 4.488, 13.632], [12.421, 7.139, 13.703], [9.316, 1.814, 13.657], [10.851, 4.486, 13.731], [9.299, -0.001, 11.976], [10.848, 2.684, 11.97], [12.397, 5.368, 11.962], [3.097, -0.001, 11.959], [4.647, 2.682, 11.972], [6.197, 5.368, 11.968], [6.199, -0.003, 11.98], [7.746, 2.683, 12.008], [9.297, 5.369, 11.965], [4.648, 6.266, 10.329], [1.548, 0.896, 10.335], [3.1, 3.577, 10.325], [7.747, 6.261, 10.337], [4.652, 0.894, 10.335], [6.202, 3.577, 10.328], [10.847, 6.264, 10.328], [7.748, 0.898, 10.329], [9.294, 3.575, 10.328], [6.197, 7.156, 10.326], [3.097, 1.79, 10.329], [4.65, 4.471, 10.336], [9.301, 7.16, 10.326], [6.202, 1.79, 10.329], [7.749, 4.469, 10.328], [12.399, 7.161, 10.334], [9.294, 1.79, 10.329], [10.846, 4.474, 10.336], [0.0, 0.0, 8.665], [1.55, 2.684, 8.665], [3.1, 5.369, 8.665], [3.1, 0.0, 8.665], [4.65, 2.684, 8.665], [6.199, 5.369, 8.665], [6.199, 0.0, 8.665], [7.749, 2.684, 8.665], [9.299, 5.369, 8.665], [4.649, 6.264, 6.991], [1.549, 0.895, 6.991], [3.099, 3.579, 6.991], [7.749, 6.264, 6.991], [4.649, 0.895, 6.991], [6.199, 3.579, 6.991], [10.848, 6.264, 6.991], [7.749, 0.895, 6.991], [9.299, 3.579, 6.991], [6.2, 7.159, 6.991], [3.1, 1.79, 6.991], [4.65, 4.474, 6.991], [9.3, 7.159, 6.991], [6.2, 1.79, 6.991], [7.75, 4.474, 6.991], [12.4, 7.159, 6.991], [9.3, 1.79, 6.991], [10.85, 4.474, 6.991], [0.0, 0.0, 5.5], [1.55, 2.685, 5.5], [3.1, 5.369, 5.5], [3.1, 0.0, 5.5], [4.65, 2.685, 5.5], [6.2, 5.369, 5.5], [6.2, 0.0, 5.5], [7.749, 2.685, 5.5], [9.299, 5.369, 5.5], [13.394, 6.314, 15.603], [15.847, 6.959, 15.609], [9.073, 7.504, 15.597], [16.594, 9.432, 15.616], [11.67, 8.131, 15.541], [9.798, 9.914, 15.574], [12.617, 3.826, 15.6], [14.134, 8.885, 15.544], [12.252, 10.657, 15.284], [5.759, 4.386, 15.595], [14.743, 11.367, 15.565], [8.232, 5.088, 15.592], [10.855, 5.7, 15.62], [13.693, 4.872, 17.608], [6.867, 5.486, 17.611], [9.39, 6.073, 17.606], [7.635, 7.962, 17.615], [11.918, 6.72, 17.603], [10.152, 8.542, 17.601], [17.676, 10.435, 17.602], [14.416, 7.382, 17.599], [12.638, 9.224, 17.562], [10.861, 11.034, 17.573], [15.149, 9.848, 17.602], [8.662, 3.612, 17.571], [11.2, 4.234, 17.605], [4.76, 3.414, 19.616], [7.263, 4.034, 19.616], [9.767, 4.653, 19.616], [7.979, 6.512, 19.616], [12.271, 5.273, 19.616], [10.482, 7.131, 19.616], [8.694, 8.99, 19.616], [14.774, 5.892, 19.616], [12.986, 7.751, 19.616], [11.198, 9.609, 19.616], [15.49, 8.37, 19.616], [13.701, 10.229, 19.616], [16.205, 10.848, 19.616], [13.344, 6.305, 21.672], [15.847, 6.925, 21.672], [9.052, 7.544, 21.672], [16.562, 9.403, 21.672], [11.555, 8.164, 21.672], [9.767, 10.022, 21.672], [12.628, 3.827, 21.672], [14.059, 8.783, 21.672], [12.271, 10.642, 21.672], [5.833, 4.447, 21.672], [14.774, 11.261, 21.672], [8.336, 5.066, 21.672], [10.84, 5.686, 21.672]]}, "run_times": ["search of a film's placings with PET-MAD (133 atoms): 82 s on 16 vCPUs (AMD EPYC).", "r²SCAN+rVV10 relaxation of a slab, 5 runs (52 to 133 atoms): 29 to 280 s each on 16 vCPUs (AMD EPYC, Intel Xeon)."]}